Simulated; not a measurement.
{"property": "adsorption energy", "adsorbate": "SiMe3(NHSiMe3)", "adsorbate_name": "hexamethyldisilazane", "adsorbate_formula": "C6H19NSi2", "surface": "bare W(110)", "series": ["Adsorption of trimethylsilyl compounds, Me3SiX, on bare W(110), changing the group X", "Adsorption of SiMe3(NHSiMe3) on the close-packed faces of bare metals, changing the metal", "Adsorption of SiMe3(NHSiMe3) on the metals, nitrides and oxides that meet in selective deposition, changing the surface"], "definition": "The energy of the slab with one adsorbate, less those of the relaxed clean slab and the free adsorbate, so that a negative one means binding. It has no zero-point, thermal or spin–orbit term.", "method": "Plane-wave PAW DFT, with a dipole correction and Gaussian smearing of 0.2 eV, extrapolated to none. r²SCAN+rVV10 relaxed the slabs at a cutoff of 570 eV with a Γ-centred 3×3 mesh. rev-vdW-DF2 and vdW-DF2 each relaxed the lowest structure and its references again, with no search of its own (so a looser form may be lower in it) and with the slab scaled to its own lattice, at 510 eV (570 for vdW-DF2). The free adsorbate is in a box, at Γ with 0.01 eV of smearing, relaxed from a conformer that the learned potential OrbMol chose. The DFT code's cutoffs are the middle of a smooth edge, and its single points have its search for lower electronic states. The slab's runs have no spin.", "slab": "The slab was cut from the bulk crystal, with 4 atomic layers. The lowest 2 are held at the bulk's places. Its cell has 64 W, and one adsorbate on one side, which is 0.88 per nm².", "search": "The learned potential PET-MAD with D3 and another learned potential proposed poses from 240 starts and 72 further moves. DFT took a few steps in 11 trials, and went on to relax 5. The search was for the whole molecule, and didn't look for its reactions, whose products may lie much lower. Starts were put in contact, so a barrier may lie between the gas and a structure here.", "known_errors": "Against 16 measured energies of NH₃ and small organic molecules on Cu, Ag, Au and Pt, r²SCAN+rVV10 failed our check. It missed them by 0.22 eV on average (31% of their mean), always binding too strongly, and changes between like cases by 0.22 eV (42%). The other methods' errors in the energies were 11% in rev-vdW-DF2, 34% in vdW-DF2 and 55% in RPBE (4 cases). None of those adsorbates had Si. Against the RPA on its own structures, on Cu, Ru, Mo and TiN, r²SCAN+rVV10 bound molecules more strongly by 0.42 eV on average (44%, in 38 cases), and atoms and radicals by 0.45 eV (12%, in 17). rev-vdW-DF2 did so by 21% and 13%. In 70 random cases, two searches that were at least as thorough as this one differed by over 0.05 eV in five (by up to 1.2 eV, or about 50%), and in a sixth only one of them found a minimum with the molecule whole. So a lower structure is missed in a few per cent or more. In 25 cases, 1.3 to 2 times the area moved the energy by 0.02 eV on average (1%), and 0.19 at most. On ten metallic faces two more held layers moved CO's and O's energies by 0.06 eV on average (2%), and by 0.13 at most.", "adsorption_energy_eV": {"r²SCAN+rVV10": -1.02, "rev-vdW-DF2": -0.76, "vdW-DF2": -0.56}, "agreement": "The 3 functionals agree on the sign. They span 0.46 eV, or 45% of r²SCAN+rVV10's value.", "lower_product_from_another_start": {"about": "So in r²SCAN+rVV10 the whole adsorbate is at best metastable. The barrier to this wasn't calculated and may be high, and other products may lie lower.", "binding": "It is split into C5H16NSi2 (bonded to the surface's W) and CH3 (bonded to the surface's W). Within the adsorbate 1 Si–C bond opened.", "energy_from_the_same_zero_eV": {"r²SCAN+rVV10": -2.49, "rev-vdW-DF2": -2.09, "vdW-DF2": -1.11}}, "log10_of_the_desorption_rate_per_s": {"about": "Only an estimate, which takes the binding energy for the barrier. Its prefactor of 1e16 per second is assumed, and could be off by two or three powers of ten. Each 0.1 eV of error in the energy is about another, and r²SCAN+rVV10 mostly binds too strongly, so the true rate is probably higher, and may lie outside the range. A reaction may come first.", "150 °C": {"r²SCAN+rVV10": 4, "range_over_the_functionals": [4, 9]}, "300 °C": {"r²SCAN+rVV10": 7, "range_over_the_functionals": [7, 11]}}, "in_r²SCAN+rVV10": {"geometry": {"about": "A bond here is a distance within 0.4 Å of the sum of two covalent radii, or 0.3 Å with H.", "binding": "Its N is bonded to 1 W of the surface; 2 of its H are each bonded to 1 W of the surface; 1 of its C is bonded to 1 W of the surface.", "bonds_to_the_surface": {"adsorbate N (which had bonds to 1 H and 2 Si) to surface W": {"ang": [2.56], "bond_index_ICOBI": [0.26]}, "adsorbate H (which had bonds to 1 C) to surface W": {"ang": [2.17, 2.19], "bond_index_ICOBI": [0.06, 0.06]}, "adsorbate C (which had bonds to 3 H and 1 Si) to surface W": {"ang": [2.65], "bond_index_ICOBI": [0.12]}}, "height_of_its_lowest_C_over_the_outermost_W_ang": 2.69, "its_most_changed_bonds_free_and_adsorbed_ang": {"Si–N": [[1.732, 1.802], [1.732, 1.797]], "C–H": [[1.092, 1.118], [1.092, 1.116], [1.093, 1.111], [1.093, 1.103]], "N–H": [[1.01, 1.027]]}, "angles_free_and_adsorbed_deg": {"at its bonded N": [[114.5, 114.5, 131.0], [107.2, 107.6, 113.1]]}, "largest_move_in_the_slab_but_for_H_ang": {"W": 0.15}, "shortest_distance_to_its_periodic_images_ang": 4.74}, "parts_of_the_energy_eV": {"straining_the_slab": 0.19, "straining_the_adsorbate": 0.56, "between_its_periodic_images_without_the_slab": -0.01, "joining_the_two_in_those_shapes": -1.76}, "rVV10's_term_within_the_whole_eV": -0.88, "bader_charges_e": {"net_on_the_adsorbate's_atoms": -0.12, "at_its_closest_bonds_before_and_after": {"adsorbate N (which had bonds to 1 H and 2 Si)": [-1.99, -1.94], "adsorbate H (which had bonds to 1 C)": [0.0, -0.05], "adsorbate C (which had bonds to 3 H and 1 Si)": [-0.73, -0.84], "surface W": [-0.06, 0.14]}}, "dipole_of_the_free_adsorbate_debye": 0.47, "work_function_clean_and_covered_eV": [4.99, 3.46], "d_band_centre_of_the_clean_site_from_the_fermi_level_eV": {"W": 0.0}, "other_relaxed_structures": [{"binding": "Its N is bonded to 1 W of the surface; 2 of its H are each bonded to 1 W of the surface; 2 of its C are each bonded to 1 W of the surface.", "closest_bonds": ["adsorbate N (which had bonds to 1 H and 2 Si) to surface W, 2.56 Å", "adsorbate H (which had bonds to 1 C) to surface W, 2.17 Å"], "energy_from_the_same_zero_eV": -1.01}, {"binding": "Its N is bonded to 1 W of the surface; 2 of its H are each bonded to 1 W of the surface.", "closest_bonds": ["adsorbate N (which had bonds to 1 H and 2 Si) to surface W, 2.52 Å", "adsorbate H (which had bonds to 1 C) to surface W, 2.13 Å"], "energy_from_the_same_zero_eV": -0.93}, {"binding": "2 of its H are each bonded to 1 W of the surface.", "closest_bonds": ["adsorbate H (which had bonds to 1 C) to surface W, 2.19 Å", "adsorbate H (which had bonds to 1 C) to surface W, 2.21 Å"], "energy_from_the_same_zero_eV": -0.92}], "structure": {"about": "In Å, from the slab's nearest atom, with z along the outward normal.", "cell_ang": [[10.951, 0.0, 0.0], [-3.65, 10.325, 0.0], [0.0, 0.0, 31.0]], "adsorbate": ["Si -2.58 -3.86 3.64", "C -3.73 -3.17 4.94", "H -4.54 -2.63 4.45", "H -4.19 -4.00 5.49", "H -3.27 -2.50 5.67", "C -3.63 -5.04 2.67", "H -4.41 -4.50 2.08", "H -4.18 -5.73 3.32", "H -2.97 -5.69 2.04", "C -1.17 -4.90 4.30", "H -0.55 -4.42 5.05", "H -0.53 -5.22 3.48", "H -1.60 -5.80 4.75", "C -0.36 0.10 2.92", "Si -0.53 -1.67 3.50", "C -0.84 -1.47 5.34", "C 1.06 -2.61 3.28", "N -1.90 -2.50 2.68", "H -1.30 0.58 2.63", "H 0.41 0.23 2.12", "H 0.07 0.70 3.73", "H -1.68 -0.80 5.54", "H -0.99 -2.39 5.90", "H 0.05 -0.98 5.76", "H 1.90 -1.92 3.18", "H 1.06 -3.27 2.40", "H 1.26 -3.27 4.13", "H -2.65 -1.82 2.55"], "nearest_atoms_of_the_slab": ["W 0.00 0.00 0.00", "W -3.66 -5.18 0.03", "W 0.93 -2.59 -0.03", "W -1.82 -2.59 0.12", "W -4.58 -2.57 -0.05", "W -2.74 -7.78 -0.04", "W -0.90 -5.19 -0.05", "W -6.41 -5.17 -0.05", "W -2.75 0.00 -0.05", "W 1.82 -5.18 -0.03", "W 2.75 -0.01 -0.04", "W -0.93 2.59 -0.05", "W 1.82 2.57 -0.04", "W 3.66 -2.59 -0.03"]}}, "as_the_other_functionals_relaxed_it": {"rev-vdW-DF2": {"lattice_longer_by_percent": 0.3, "binding": "1 of its H is bonded to 1 W of the surface; its N is bonded to 1 W of the surface; 1 of its C is bonded to 1 W of the surface.", "bond_from_its_H_to_W_ang": 2.17}, "vdW-DF2": {"lattice_longer_by_percent": 2.7, "binding": "No atom of it is within bonding distance of the surface, and it has no ordinary hydrogen bond.", "distance_from_its_H_to_W_ang": 2.82}}, "orbital_levels_from_the_vacuum_eV": {"about": "An empty level within 1.2 eV of the vacuum is left out.", "r²SCAN+rVV10": {"free_adsorbate": {"highest_filled": -5.75}}}, "runs_below": "They are those on the slab with its adsorbate, and any that ran out of memory. The references' had like inputs, and are left out with their warnings. The first steps were stopped after six on purpose, which the DFT code can call a failure.", "run_times": ["run in the DFT code that needed more memory, 3 runs: 43 to 119 s each on 8 vCPUs (AMD EPYC).", "relaxations with a learned potential, and not DFT, 2 runs (92 atoms): 3 to 40 s each on one shared H100.", "anneals by molecular dynamics, and relaxations with a learned potential, and not DFT (92 atoms): 48 s on one shared H100.", "search for poses with the learned potential PET-MAD-S 1.6.0 and D3 (92 atoms): 1,203 s on 16 vCPUs (AMD EPYC).", "r²SCAN+rVV10 first steps from several poses in the DFT code, 4 runs (92 atoms): 409 to 2,276 s each on 8 vCPUs (AMD EPYC).", "r²SCAN+rVV10 relaxation, 5 runs (92 atoms): 560 to 1,354 s each on 8 vCPUs (AMD EPYC).", "r²SCAN+rVV10 single point, 5 runs (92 atoms): 184 to 437 s each on 16 vCPUs (AMD EPYC).", "rev-vdW-DF2 relaxation, 2 runs (92 atoms): 707 to 857 s each on 8 vCPUs (AMD EPYC).", "rev-vdW-DF2 single point, 2 runs (92 atoms): 51 to 73 s each on 16 vCPUs (AMD EPYC).", "vdW-DF2 relaxation, 2 runs (92 atoms): 550 to 617 s each on 16 vCPUs (AMD EPYC).", "vdW-DF2 single point, 2 runs (92 atoms): 69 to 76 s each on 16 vCPUs (AMD EPYC)."]}